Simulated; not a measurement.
{"material": "amorphous SiO₂/largely crystalline HfO₂ with an oxide layer of 75% Dy and 25% Ca", "family": "dipole layers between amorphous silica and largely crystalline hafnia", "design": {"dopant": "Ca", "codopant": "Dy", "share": 75}, "added_cations_1e14_per_cm2": {"Ca": 1.81, "Dy": 5.44}, "method": "Learned potentials made this structure. NEP89 quenched the two films, and PET-MAD relaxed them, and then, with every mass set to 25 u, melted the middle of the stack at 5000 K, held it at 3200 K for 4.5 ps, cooled it to 1400 K in 9 ps and then to 100 K, and relaxed it. r²SCAN in our DFT code at 500 eV (PAW, Γ point, dipole correction) then relaxed it for up to 12 steps, towards 0.12 eV/Å. Atoms tagged 0 stayed where the potentials put them, and those tagged 2 moved as one body. The undoped stacks' and crystalline oxides' values were calculated beforehand in our DFT code, with the same PAW files. A threshold shift is the vacuum step of a blank, which is the same stack with a layer of HfO₂, less this stack's. The learned potential is poor for open 4f shells, so it melted Y in place of Dy, and only the DFT relaxation tells the two apart. There Dy is trivalent, with its 4f electrons held in the core, so their levels are left out of the gap.", "check_against_measurements": "This method missed its check: for six elements, differences between mean shifts were 0.32 V off, where 0.25 was allowed and predicting no change gives 0.44. That supports a large change's direction, and not its size. The other quantities are unchecked. No measured shift was compared for Ca. Measured with Dy alone, in other stacks: about −0.25 V from a 1 nm cap, of which an unknown share reached the interface (Van Elshocht et al., Journal of Vacuum Science and Technology B 27, 209, 2009).", "limits": "There is no silicon channel, gate metal or fixed charge, and the layer was put at the interface by hand. The potentials have no explicit long-range electrostatics. PET-MAD's energies favour large dipoles more than r²SCAN's do, so it probably exaggerates differences between layers. The slab's free faces can set its gap. The melt's height is fixed by an assumed volume for each oxide, which the added thickness mostly repeats.", "note": "This is one small glass. Its step scatters from glass to glass by 0.6 to 1.2 V, depending on the layer, so only the mean of many is a prediction. A state's shares are as our DFT code divides it among the atoms, and another division would give other shares.", "caution": "Some of these results are doubtful; see the notes after them.", "zero_of_the_shifts": "The blank only adds HfO₂ to HfO₂, which should shift nothing, yet its vacuum step lies 0.26 ± 0.05 V from that of the stack with no layer, for an unknown cause. So the zero of these shifts is unsure by about that much, and those from the blank were mostly more negative than the measured ones.", "threshold_shift_of_all_cells_V": {"mean": -0.595, "standard_error": 0.078, "cells": 128, "mean_from_the_stack_with_no_layer": -0.33}, "r2SCAN": {"vacuum_step_hafnia_less_silica_eV": -1.532, "slab_gap_eV": 4.343, "highest_filled_state_shares": {"O": 0.93, "Si": 0.0, "Hf": 0.05, "Ca": 0.0, "Dy": 0.01}, "lowest_empty_state_shares": {"O": 0.45, "Si": 0.0, "Hf": 0.53, "Ca": 0.01, "Dy": 0.02}, "threshold_shift_V": 0.012, "largest_force_left_eV_per_angstrom": 0.075, "dopants": {"Ca": {"effective_coordination_number": 4.73, "oxygen_bond_angstrom": 2.329, "share_of_its_oxygens_on_Si": 0.3, "share_of_its_oxygens_on_Hf": 0.8}, "Dy": {"effective_coordination_number": 5.43, "oxygen_bond_angstrom": 2.25, "share_of_its_oxygens_on_Si": 0.28, "share_of_its_oxygens_on_Hf": 0.76}}, "Si_O_Si_bridges": 44, "oxygens_on_one_Si": 8, "O_O_bonds": 0}, "structure_from_the_learned_potentials": {"cell_angstrom": [10.5, 10.5, 29.0], "elements": "O Si O Si O O O Si O O Si Si O O Si Si O Si O Si O O O O O O Si O O Si Si O Si O O O O O O O O O Si O Si Si Si Si O O O O O O O O Si Si O O O O Si Si O O Si O O O O Si O O Hf O Hf O O O O O O O Hf Hf O Hf O O O O O O O O O O O Hf O Hf O O O Hf Hf O Hf O Hf O O O O Hf O O O O O Hf Hf Hf O Hf O Hf O O O O O Hf Hf O Hf Hf Hf O Hf O Hf O O Ca O O O O O Dy O O O O Dy Dy O Dy Dy Dy Ca", "tags": "1001101011100111000101100011100111001000000110010111100010001011001111101211211111111112221221112222222121112221222121212221111122212112222111221111111111111111111", "positions_angstrom": [[6.732, 0.358, 14.307], [8.084, 5.656, 6.513], [2.458, 1.23, 7.709], [0.428, 1.524, 12.112], [4.112, 6.254, 9.888], [4.621, 7.228, 5.418], [2.492, 2.897, 9.776], [8.967, 0.831, 7.097], [4.037, 0.221, 14.25], [6.785, 8.517, 10.728], [2.765, 3.332, 11.321], [7.81, 8.662, 6.714], [7.625, 8.585, 8.348], [8.516, 6.646, 10.629], [3.039, 6.323, 11.118], [6.862, 9.516, 9.479], [8.011, 5.58, 8.142], [2.859, 3.557, 5.68], [8.404, 7.239, 6.186], [7.259, 5.496, 13.711], [5.014, 1.647, 7.156], [8.591, 8.359, 12.742], [9.803, 2.666, 12.0], [6.356, 9.006, 6.082], [0.539, 3.223, 7.878], [4.599, 8.04, 7.881], [6.477, 1.595, 10.919], [9.12, 4.319, 10.163], [6.39, 6.476, 12.684], [5.016, 5.669, 5.832], [3.93, 6.607, 8.308], [5.538, 0.906, 12.041], [1.236, 7.397, 9.131], [2.319, 4.91, 11.398], [9.648, 1.973, 6.149], [4.716, 5.544, 7.41], [0.474, 0.522, 10.811], [10.43, 6.488, 8.865], [6.643, 5.344, 5.748], [5.637, 10.237, 8.671], [2.336, 6.854, 8.065], [2.965, 3.714, 7.292], [6.07, 1.26, 8.303], [7.316, 2.789, 11.554], [5.177, 7.395, 13.176], [10.417, 3.417, 6.359], [4.815, 8.59, 6.352], [8.319, 8.122, 11.198], [9.85, 0.458, 8.392], [9.338, 9.097, 10.361], [7.434, 0.407, 10.267], [1.822, 2.328, 12.206], [1.82, 7.29, 10.654], [3.967, 4.629, 5.085], [7.546, 1.38, 7.656], [0.984, 8.976, 8.957], [5.398, 0.029, 13.393], [3.644, 0.997, 6.567], [3.87, 9.921, 6.137], [9.304, 4.615, 6.128], [4.182, 3.288, 12.04], [1.226, 3.705, 5.376], [9.044, 5.764, 9.399], [8.653, 3.697, 11.594], [8.76, 9.914, 6.31], [3.258, 1.998, 5.32], [10.419, 10.042, 9.616], [1.002, 4.069, 16.728], [5.754, 2.189, 9.594], [8.37, 4.745, 12.797], [1.45, 0.094, 16.395], [2.073, 2.758, 8.244], [5.093, 7.832, 20.211], [3.258, 9.062, 22.093], [2.27, 5.653, 16.277], [8.471, 7.448, 20.105], [1.505, 7.948, 22.379], [1.584, 7.602, 20.379], [3.298, 2.019, 18.02], [6.95, 5.133, 18.168], [10.425, 8.281, 18.216], [2.93, 4.354, 19.425], [8.546, 10.458, 19.587], [5.059, 5.349, 19.945], [6.752, 1.072, 19.73], [3.234, 6.355, 19.773], [6.496, 10.404, 17.79], [10.256, 0.035, 23.481], [8.504, 4.133, 23.907], [5.003, 4.132, 23.915], [3.321, 7.83, 18.367], [8.507, 1.327, 23.856], [1.508, 9.387, 23.905], [4.829, 10.454, 19.782], [6.709, 2.338, 18.165], [1.424, 2.401, 20.278], [10.255, 9.063, 22.092], [8.504, 9.385, 23.907], [5.005, 6.575, 23.858], [3.257, 5.282, 23.483], [10.252, 1.285, 21.897], [3.258, 0.032, 23.484], [1.502, 6.577, 23.85], [1.484, 6.006, 18.444], [1.501, 1.328, 23.854], [3.172, 1.169, 19.818], [10.398, 6.828, 19.643], [2.362, 2.354, 15.155], [6.756, 0.033, 23.484], [3.258, 3.813, 22.093], [8.504, 2.697, 22.381], [8.468, 2.424, 20.211], [6.752, 3.814, 22.094], [3.257, 1.286, 21.901], [5.006, 9.384, 23.911], [1.138, 3.912, 18.728], [6.75, 6.536, 21.902], [5.19, 2.138, 15.867], [6.753, 9.064, 22.091], [5.01, 2.391, 20.265], [10.255, 6.535, 21.897], [8.504, 7.948, 22.381], [6.754, 5.282, 23.485], [1.718, 8.968, 17.596], [6.439, 7.677, 17.93], [7.046, 1.278, 16.274], [1.555, 10.438, 19.324], [3.457, 1.1, 16.142], [1.508, 4.135, 23.907], [3.257, 6.536, 21.9], [5.009, 1.326, 23.86], [4.121, 5.205, 16.923], [8.507, 6.574, 23.851], [6.63, 6.526, 19.698], [4.988, 9.025, 18.394], [10.256, 3.811, 22.092], [5.005, 7.946, 22.382], [1.507, 2.697, 22.38], [10.256, 5.283, 23.48], [3.793, 9.712, 16.913], [10.246, 0.995, 19.811], [4.845, 7.342, 14.769], [5.004, 2.696, 22.384], [6.754, 1.288, 21.9], [10.382, 2.171, 18.185], [2.994, 8.656, 14.514], [9.932, 4.857, 19.327], [2.686, 5.168, 14.498], [7.817, 6.356, 14.96], [8.505, 2.63, 16.154], [0.043, 0.772, 13.527], [0.276, 1.932, 15.856], [5.355, 8.984, 12.909], [6.094, 4.589, 14.445], [8.719, 10.445, 16.056], [1.792, 7.63, 16.046], [8.498, 3.583, 18.185], [4.88, 3.733, 18.463], [3.755, 7.025, 12.415], [4.098, 3.601, 14.163], [6.078, 6.143, 16.222], [8.789, 10.027, 13.97], [8.37, 9.036, 17.83]]}, "structure_after_r2SCAN": {"cell_angstrom": [10.5, 10.5, 29.0], "elements": "O Si O Si O O O Si O O Si Si O O Si Si O Si O Si O O O O O O Si O O Si Si O Si O O O O O O O O O Si O Si Si Si Si O O O O O O O O Si Si O O O O Si Si O O Si O O O O Si O O Hf O Hf O O O O O O O Hf Hf O Hf O O O O O O O O O O O Hf O Hf O O O Hf Hf O Hf O Hf O O O O Hf O O O O O Hf Hf Hf O Hf O Hf O O O O O Hf Hf O Hf Hf Hf O Hf O Hf O O Ca O O O O O Dy O O O O Dy Dy O Dy Dy Dy Ca", "tags": "1001101011100111000101100011100111001000000110010111100010001011001111101211211111111112221221112222222121112221222121212221111122212112222111221111111111111111111", "positions_angstrom": [[6.885, 0.202, 14.178], [8.084, 5.656, 6.513], [2.458, 1.23, 7.709], [0.585, 1.479, 12.05], [4.124, 6.23, 9.874], [4.621, 7.228, 5.418], [2.509, 2.894, 9.761], [8.967, 0.831, 7.097], [4.189, 0.0, 14.163], [6.809, 8.468, 10.695], [2.865, 3.309, 11.289], [7.81, 8.662, 6.714], [7.625, 8.585, 8.348], [8.525, 6.584, 10.598], [3.062, 6.282, 11.11], [6.86, 9.499, 9.47], [8.011, 5.58, 8.142], [2.859, 3.557, 5.68], [8.404, 7.239, 6.186], [7.387, 5.321, 13.619], [5.014, 1.647, 7.156], [8.616, 8.189, 12.713], [9.984, 2.624, 11.873], [6.356, 9.006, 6.082], [0.539, 3.223, 7.878], [4.599, 8.04, 7.881], [6.534, 1.551, 10.915], [9.157, 4.252, 10.08], [6.451, 6.25, 12.6], [5.016, 5.669, 5.832], [3.93, 6.607, 8.308], [5.592, 0.807, 12.01], [1.238, 7.393, 9.133], [2.365, 4.864, 11.401], [9.648, 1.973, 6.149], [4.716, 5.544, 7.41], [0.582, 0.477, 10.761], [10.43, 6.488, 8.865], [6.643, 5.344, 5.748], [5.637, 10.237, 8.671], [2.336, 6.854, 8.065], [2.965, 3.714, 7.292], [6.07, 1.26, 8.303], [7.452, 2.672, 11.573], [5.287, 7.207, 13.132], [10.417, 3.417, 6.359], [4.815, 8.59, 6.352], [8.338, 8.055, 11.16], [9.85, 0.458, 8.392], [9.366, 9.086, 10.392], [7.473, 0.357, 10.255], [1.993, 2.246, 12.185], [1.834, 7.247, 10.652], [3.967, 4.629, 5.085], [7.546, 1.38, 7.656], [0.984, 8.976, 8.957], [5.54, -0.163, 13.306], [3.644, 0.997, 6.567], [3.87, 9.921, 6.137], [9.304, 4.615, 6.128], [4.324, 3.25, 11.907], [1.226, 3.705, 5.376], [9.065, 5.721, 9.374], [8.779, 3.604, 11.519], [8.76, 9.914, 6.31], [3.258, 1.998, 5.32], [10.426, 10.032, 9.603], [1.155, 3.718, 16.552], [5.809, 2.178, 9.61], [8.557, 4.654, 12.724], [1.666, -0.29, 16.197], [2.073, 2.758, 8.244], [5.328, 7.419, 20.044], [3.507, 8.594, 21.926], [2.434, 5.305, 16.102], [8.726, 7.0, 19.951], [1.755, 7.48, 22.212], [1.829, 7.17, 20.204], [3.423, 1.716, 17.915], [7.197, 4.755, 17.992], [10.657, 7.856, 18.043], [3.169, 3.953, 19.333], [8.802, 10.038, 19.36], [5.311, 4.946, 19.745], [7.014, 0.648, 19.567], [3.484, 5.947, 19.595], [6.729, 10.022, 17.638], [10.505, -0.433, 23.315], [8.754, 3.665, 23.741], [5.253, 3.664, 23.748], [3.556, 7.44, 18.18], [8.757, 0.859, 23.69], [1.757, 8.919, 23.739], [5.064, 10.044, 19.632], [6.974, 1.961, 18.053], [1.662, 1.968, 20.121], [10.504, 8.595, 21.926], [8.754, 8.917, 23.741], [5.254, 6.107, 23.691], [3.506, 4.814, 23.317], [10.502, 0.817, 21.73], [3.507, -0.436, 23.318], [1.752, 6.109, 23.684], [1.75, 5.585, 18.263], [1.751, 0.86, 23.687], [3.411, 0.76, 19.671], [10.652, 6.396, 19.467], [2.572, 2.062, 15.068], [7.005, -0.435, 23.317], [3.507, 3.345, 21.926], [8.753, 2.229, 22.215], [8.731, 1.985, 20.048], [7.001, 3.346, 21.927], [3.507, 0.818, 21.735], [5.255, 8.916, 23.744], [1.425, 3.479, 18.543], [7.0, 6.068, 21.735], [5.377, 1.851, 15.867], [7.002, 8.596, 21.925], [5.245, 1.969, 20.094], [10.504, 6.067, 21.731], [8.754, 7.48, 22.215], [7.003, 4.814, 23.319], [1.946, 8.598, 17.447], [6.671, 7.308, 17.786], [7.245, 0.962, 16.176], [1.799, 10.024, 19.153], [3.64, 0.804, 16.056], [1.758, 3.667, 23.741], [3.506, 6.068, 21.733], [5.258, 0.858, 23.693], [4.264, 4.802, 16.777], [8.756, 6.106, 23.685], [6.876, 6.13, 19.525], [5.212, 8.644, 18.238], [10.506, 3.343, 21.926], [5.255, 7.478, 22.216], [1.756, 2.229, 22.213], [10.506, 4.815, 23.314], [3.993, 9.404, 16.81], [10.485, 0.582, 19.634], [4.979, 7.111, 14.723], [5.254, 2.228, 22.218], [7.003, 0.82, 21.733], [10.631, 1.761, 18.011], [3.102, 8.44, 14.406], [10.227, 4.416, 19.186], [2.906, 4.84, 14.329], [7.919, 6.176, 14.874], [8.71, 2.293, 16.013], [0.191, 0.714, 13.446], [0.482, 1.599, 15.7], [5.541, 8.789, 12.872], [6.286, 4.322, 14.334], [8.904, 10.118, 15.866], [1.978, 7.285, 15.883], [8.758, 3.214, 18.036], [5.106, 3.325, 18.288], [3.813, 6.969, 12.395], [4.308, 3.29, 14.058], [6.204, 5.81, 16.124], [8.929, 9.932, 13.777], [8.614, 8.62, 17.563]]}, "notes_on_the_results": {"known_limit": "Where our DFT code holds a lanthanide's 4f shell in the core, it uses pslibrary's PAW files with an added f projector. That projector was set by agreement with VASP, so a repeat in VASP isn't wholly independent. "}, "run_times": ["melt and quench of 2 cells with the learned potential PET-MAD, 64 runs (163 atoms): 2,611 to 8,496 s each on 4 vCPUs (AMD EPYC, Intel Xeon).", "r²SCAN relaxation in our DFT code, 128 runs (163 atoms): 133 to 1,072 s each on 16 vCPUs (AMD EPYC, Intel Xeon).", "HSE06 single point in our DFT code, 4 runs (163 atoms): 507 to 1,267 s each on 16 vCPUs (AMD EPYC, Intel Xeon)."]}